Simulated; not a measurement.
{"formula": "Ga3AlP4", "space_group": "I-42m", "property": "shifts of the vibrations at Γ with pressure", "method": {"name": "harmonic modes at Γ, from force constants by perturbation theory in r²SCAN, in cells with 2% less and more volume, with the shape and atoms relaxed", "program": "The DFT code, with our own scripts for the modes and their slopes", "known_error": "In our tests on 14 insulators without moments, half of 62 measured slopes, all under 10 cm⁻¹ per GPa, were met within 0.4, and nine in ten within 1.1."}, "notes": ["A Grüneisen parameter is −d ln ν/d ln V, and a slope is that times the frequency over the bulk modulus, both at zero pressure and 0 K.", "In our tests, two codes' Grüneisen parameters differed by up to 0.15 for lines above 170 cm⁻¹, and mostly by up to 0.4 for those from 90 to 150, and none under 90 was compared. For a line near 90 cm⁻¹ that pressure softens fast, they were −5.9 and −4.4.", "Polar modes are taken at their transverse frequencies.", "The remaining notes are on the crystal's structure and ground state.", "The gap in r²SCAN is typically 20 to 30% too narrow, by our tests."], "structure": {"cell": {"a": 5.459, "c": 10.918}, "sites": [["Ga", "2a", 0, 0, 0], ["Ga", "4d", 0, 0.5, 0.25], ["Al", "2b", 0, 0, 0.5], ["P", "8i", 0.2503, 0.2503, 0.375]], "relaxed_in": "r²SCAN", "starting_structure": "a calculated one from the Alexandria database"}, "values": {"highest_mode_slope_cm-1_per_GPa": 6.8, "highest_mode_gruneisen_parameter": 1.35, "least_gruneisen_parameter_of_modes_from_50_cm-1": -0.8, "modes": [{"frequency_cm-1": 115, "symmetry": "E", "allowed_in": "Raman and infrared", "gruneisen_parameter": -0.8, "slope_cm-1_per_GPa": -1.0, "kinetic_energy_and_motion": "Ga 73%, P 21%"}, {"frequency_cm-1": 126, "symmetry": "B1", "allowed_in": "Raman", "gruneisen_parameter": 0.1, "slope_cm-1_per_GPa": 0.2, "kinetic_energy_and_motion": "Ga 87%"}, {"frequency_cm-1": 152, "symmetry": "B2", "allowed_in": "Raman and infrared", "gruneisen_parameter": 0.1, "slope_cm-1_per_GPa": 0.2, "kinetic_energy_and_motion": "Ga 58%, Al 21%, P 20%"}, {"frequency_cm-1": 161, "symmetry": "E", "allowed_in": "Raman and infrared", "gruneisen_parameter": 0.0, "slope_cm-1_per_GPa": 0.1, "kinetic_energy_and_motion": "Ga 68%, P 22%"}, {"frequency_cm-1": 249, "symmetry": "E", "allowed_in": "Raman and infrared", "gruneisen_parameter": 0.97, "slope_cm-1_per_GPa": 2.7, "kinetic_energy_and_motion": "Ga 57%, Al 25%, P 18%"}, {"frequency_cm-1": 285, "symmetry": "B2", "allowed_in": "Raman and infrared", "gruneisen_parameter": 0.91, "slope_cm-1_per_GPa": 2.9, "kinetic_energy_and_motion": "Ga 62%, Al 21%, P 17%"}, {"frequency_cm-1": 324, "symmetry": "A2", "allowed_in": "neither Raman nor infrared", "gruneisen_parameter": 1.3, "slope_cm-1_per_GPa": 4.8, "kinetic_energy_and_motion": "P 100%; stretches Ga–P"}, {"frequency_cm-1": 333, "symmetry": "A1", "allowed_in": "Raman", "gruneisen_parameter": 1.23, "slope_cm-1_per_GPa": 4.6, "kinetic_energy_and_motion": "P 100%"}, {"frequency_cm-1": 353, "symmetry": "E", "allowed_in": "Raman and infrared", "gruneisen_parameter": 1.39, "slope_cm-1_per_GPa": 5.5, "kinetic_energy_and_motion": "P 75%, Ga 25%; stretches Ga–P"}, {"frequency_cm-1": 356, "symmetry": "E", "allowed_in": "Raman and infrared", "gruneisen_parameter": 1.5, "slope_cm-1_per_GPa": 6.0, "kinetic_energy_and_motion": "P 82%, Ga 18%; stretches Ga–P"}, {"frequency_cm-1": 367, "symmetry": "A1", "allowed_in": "Raman", "gruneisen_parameter": 1.15, "slope_cm-1_per_GPa": 4.8, "kinetic_energy_and_motion": "P 100%"}, {"frequency_cm-1": 369, "symmetry": "B2", "allowed_in": "Raman and infrared", "gruneisen_parameter": 1.23, "slope_cm-1_per_GPa": 5.1, "kinetic_energy_and_motion": "P 75%, Ga 22%; stretches Ga–P"}, {"frequency_cm-1": 387, "symmetry": "B1", "allowed_in": "Raman", "gruneisen_parameter": 1.33, "slope_cm-1_per_GPa": 5.8, "kinetic_energy_and_motion": "P 87%; stretches Ga–P"}, {"frequency_cm-1": 428, "symmetry": "E", "allowed_in": "Raman and infrared", "gruneisen_parameter": 1.38, "slope_cm-1_per_GPa": 6.7, "kinetic_energy_and_motion": "Al 51%, P 48%; stretches Al–P"}, {"frequency_cm-1": 445, "symmetry": "B2", "allowed_in": "Raman and infrared", "gruneisen_parameter": 1.35, "slope_cm-1_per_GPa": 6.8, "kinetic_energy_and_motion": "P 53%, Al 47%; stretches Al–P"}], "bulk_modulus_GPa": 89, "percent_change_of_axes_for_1_percent_of_volume": {"a": 0.34, "c": 0.33}}, "ground_state": {"method": "r²SCAN", "program": "dft", "energy_above_hull_meV_per_atom": 3, "magnetic_order": "none"}, "notes_on_the_results": {"notes": ["A separate calculation of its harmonic spectrum, by frozen waves, found no imaginary mode at its own wavevectors."]}, "run_times": {"this_property": ["r²SCAN relaxation in a fixed cell, 5 runs (8 atoms, 245 k-points): from 11 s (1 step) to 16 s (2 steps) on 4 vCPUs (AMD EPYC), summing to 66 s.", "r²SCAN DFPT Γ-point phonons with their ground state, 3 runs (8 atoms, 5×5×5 k-mesh): 14 to 16 s each on 16 vCPUs (AMD EPYC), summing to 45 s.", "Together these used 16 vCPU-minutes."]}}